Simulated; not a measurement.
{"formula": "C14H8ClCuN4", "space_group": "P2/c", "property": "point defect", "of": {"defect": "C vacancy", "site_is_one_of": [["C", "4g", 0.0661, 0.2337, 0.198], ["C", "4g", 0.0776, 0.4379, 0.2006], ["C", "4g", 0.0795, 0.3737, 0.7015], ["C", "4g", 0.1484, 0.334, 0.1483], ["C", "4g", 0.2344, 0.131, 0.0571], ["C", "4g", 0.2889, 0.329, 0.0488], ["C", "4g", 0.3324, 0.2261, 0.0034]]}, "method": {"name": "r²SCAN+rVV10 supercell at one k-point, searched from several starting structures in PBEsol, corrected for its size, and set against HSE06's band edges", "program": "VASP 6.6.1, with our DFT code for the band edges and the permittivity, and pydefect 0.10.1 for the correction"}, "notes": ["Only the nearest neighbours are listed, so longer bonds may be left out.", "The remaining notes are on the crystal's structure and ground state.", "r²SCAN binds monovalent Cu in halides too weakly against divalent Cu and the metal, by 0.3 to 0.5 eV for each Cu atom in our tests against measurement. So it makes the real CuCl, CuBr and CuI unstable, and halides with less Cu too stable.", "r²SCAN+rVV10 puts Cu's and Ag's filled d levels too high, so such a compound's gap is typically 0.6 to 1.1 eV too narrow, and can close."], "caution": "Some of these results are doubtful; see the notes after them.", "values": {"stable_charges": null, "transition_levels": null, "formation_energy_with_fermi_level_at_valence_band_top_eV": null, "formation_energy_with_fermi_level_in_mid_gap_eV": null}, "structure": {"cell": {"a": 3.651, "b": 12.042, "c": 12.804, "beta": 93.16}, "sites": [["Cu", "2e", 0, 0.0066, 0.25], ["C", "4g", 0.0661, 0.2337, 0.198], ["C", "4g", 0.0776, 0.4379, 0.2006], ["C", "4g", 0.0795, 0.3737, 0.7015], ["C", "4g", 0.1484, 0.334, 0.1483], ["C", "4g", 0.2344, 0.131, 0.0571], ["C", "4g", 0.2889, 0.329, 0.0488], ["C", "4g", 0.3324, 0.2261, 0.0034], ["N", "4g", 0.1029, 0.1333, 0.1521], ["N", "4g", 0.1574, 0.4665, 0.6525], ["H", "4g", 0.1426, 0.2954, 0.6646], ["H", "4g", 0.2601, 0.0496, 0.022], ["H", "4g", 0.3571, 0.4049, 0.0088], ["H", "4g", 0.4339, 0.2167, 0.9259], ["Cl", "2f", 0.5, 0.8934, 0.25]], "relaxed_in": "r²SCAN+rVV10", "starting_structure": "a measured one from the Crystallography Open Database"}, "ground_state": {"method": "r²SCAN+rVV10", "program": "our DFT code", "energy_above_hull_meV_per_atom": 221, "magnetic_order": "none"}, "notes_on_the_results": {"notes": ["Charges from +2 to −2 were calculated, in a supercell of 168 atoms whose images lie 11.0 Å apart. There, at one mean-value k-point, away from Γ, VASP relaxed 16 defect structures with PBEsol, and then, with r²SCAN+rVV10, the best at each charge that the defect held. A relaxation stops, often at its first step in the second functional, once it is predicted to gain under 4 meV more in the first or 8 meV in the second, and that gain is counted. One that runs out of steps may have up to 50 meV left. The size correction (after Kumagai and Oba) uses a static permittivity of 3.2 to 5.3 by axis. Of the seven sites that C has, only three were calculated.", "The band edges are HSE06's, by our DFT code, 1.5 eV apart. Aligned by the mean electrostatic potential, HSE06's valence-band top lies 0.67 eV below r²SCAN+rVV10's, and its conduction-band bottom 0.34 eV above r²SCAN+rVV10's, whose gap is 0.45 eV with the supercell's settings. Unless it is said below, a deep level stays put while those edges move, so its depth changes by that edge's shift.", "The defect's levels aren't settled, since at a charge of +2, +1, 0 and −2 a run didn't finish or didn't settle.", "The study goes on without counting those runs of the defect, so none of the numbers below is settled. That leaves no calculated state at a charge of +2, +1 and −2, though one there may be stable. It may lie far lower, so any formation energy below may be far too high, and any charge beyond those that were calculated is a guess. The states that are counted give no level in the gap.", "At a charge of 0, one H atom nearby moves 1.6 Å towards the site, and then has 1 C at 1.09 Å, and 3 atoms have between them formed 2 C–N bonds of 1.40 Å.", "Formation energy, not settled: 0.38 eV with the Fermi level in mid-gap (0.38 eV at the valence-band top and 0.38 eV at the conduction-band bottom), with a chemical potential, counted from the element at 0 K, of 0.00 eV for C, in equilibrium with elemental C and solid C₃H₆N₆. By these energies the crystal can't form from Cl₂, H₂ and N₂ at 1000 K and 1 bar (−1.20 eV for Cl, −0.71 eV for H and −1.03 eV for N), so, of the growths that its competing phases allow, the one that needs the least of those gases is taken, whether or not it is the best. These energies put the crystal 221 meV per atom above its competing phases of other formulas, so it is taken as level with them, which narrows the chemical potentials' range or fixes them.", "At a charge of +2, +1, 0 and −2 at least one starting structure didn't settle, or rearranged the whole cell, and is left out. It didn't settle on every site, so a lower one may have been missed.", "The remaining notes are on the crystal's structure and ground state.", "Its volume ends 5% smaller than in the measured structure from which it began. The calculation leaves out thermal and zero-point expansion."], "on_the_method": {"known_error": "This sort of defect wasn't checked systematically, but donors' levels deeper than 0.1 eV were 0.4 eV from measured ones on average, and anion vacancies' 0.6 eV; formation energies were 0.5 eV off for Schottky and Frenkel pairs, nearly all in halides, and a like calculation of neutral oxygen vacancies was 0.8 eV off."}}, "run_times": {"this_property": ["Our DFT code, r²SCAN single point, 2 runs (56 atoms): 9 s (16 k-points) and 20 s (90 k-points) on 16 vCPUs (AMD EPYC).", "Our DFT code, r²SCAN single point with band energies, 3 runs (56 atoms, 40 k-points): from 17 s (bands at 26 k-points) to 31 s (bands at 104 k-points) on 16 vCPUs (AMD EPYC), summing to 71 s.", "Our DFT code, HSE06 single point with band energies (56 atoms, 32 k-points, bands at 2 k-points): 4.4 min on 32 vCPUs (Intel Xeon).", "Our DFT code, r²SCAN single point with band energies (56 atoms, 32 k-points, bands at 4 k-points): 15 s on 16 vCPUs (AMD EPYC).", "Our DFT code, r²SCAN DFPT Γ-point phonons, permittivity and Born charges with their ground state (56 atoms, 90 k-points, further k-points of its own for the field's response): 8.8 min on 16 vCPUs (AMD EPYC).", "pydefect, finite-size charge corrections, 6 runs: 2 to 4 s each on 4 vCPUs, summing to 21 s.", "Its runs, timed or not, include those on the perfect crystal, and any on an element, but not those behind its hull of competing phases."]}}